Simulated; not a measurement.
{"formula": "RhPd2Al4", "space_group": "Cmmm", "property": "plasma frequency and Fermi velocity", "method": {"name": "r²SCAN", "program": "The DFT code and BoltzTraP2 26.3.1", "known_error": "In our tests on 28 metals, its plasma frequencies missed the measured ones by 13% in the median and were mostly too high, most of all in the magnets Fe and FeSn, at 1.7 and 2.6 times the measured."}, "notes": ["BoltzTraP2 interpolated the bands from 324 irreducible k-points. The sums over the Fermi surface are at 300 K, without spin–orbit coupling. The plasma frequency is Drude's, unscreened. All electrons are taken to have one mean free path λ, which isn't calculated. Correlations that make electrons heavier are left out."], "values": {"plasma_frequency_eV": 5.39, "rms_fermi_velocity_1e5_m_per_s": 7.84, "resistivity_times_mean_free_path_1e-16_ohm_m2": 13.8, "lowest_plasma_frequency_eV": 4.86, "highest_plasma_frequency_eV": 5.76, "resistivity_times_mean_free_path_along_best_axis_1e-16_ohm_m2": 12.3, "resistivity_times_mean_free_path_along_worst_axis_1e-16_ohm_m2": 17.1}, "structure": {"cell": {"a": 6.003, "b": 8.42, "c": 4.203}, "sites": [["Rh", "2a", 0, 0, 0], ["Pd", "4j", 0, 0.2413, 0.5], ["Al", "4e", 0.25, 0.25, 0], ["Al", "4h", 0.2677, 0, 0.5]], "relaxed_in": "r²SCAN", "starting_structure": "a calculated one from the Alexandria database"}, "ground_state": {"method": "r²SCAN", "program": "dft", "energy_above_hull_meV_per_atom": 56, "magnetic_order": "none"}, "notes_on_the_results": {"notes": ["The plasma frequency is 5.76 eV along a, 5.52 along c and 4.86 along b, with a root mean square of 5.39. On their own k-mesh, these sums have 0.27 states per eV and atom at the Fermi level.", "The resistivity times λ is 12.3 × 10⁻¹⁶ Ω m² along c, 12.8 along a and 17.1 along b, with a harmonic mean of 13.8."]}, "run_times": {"this_property": ["r²SCAN single point with band energies (7 atoms, 420 k-points, bands at 128 k-points): 13 s on 4 vCPUs (AMD EPYC).", "r²SCAN single point with band energies, 2 runs (7 atoms, 420 k-points): 6 s (bands at 324 k-points) and 9 s (bands at 320 k-points) on 16 vCPUs (AMD EPYC).", "BoltzTraP2, band interpolation and Boltzmann transport, 2 runs (7 atoms, 4 bands): 13 s (128 irreducible k-points) and 14 s (324 irreducible k-points) on 4 vCPUs (AMD EPYC).", "Together these used 6.7 vCPU-minutes."]}}